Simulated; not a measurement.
{"formula": "Y3MgAu2", "space_group": "P4/mmm", "property": "Mössbauer parameters", "of": {"nucleus": "197Au"}, "method": {"name": "r²SCAN", "program": "dft", "known_error": "Those of linear gold(I) were 11 to 38% too small, and those of square-planar gold(III) up to 1.9 mm/s off, most of all where the measured one is near zero."}, "notes": ["Spin–orbit coupling is left out, which can move the gradients at and beside Au. In our tests it moved some heavy elements' by next to nothing, and Bi's in Bi₂Se₃ by over half.", "The line was fitted to shifts from −1.47 to +2.45 mm/s, so one outside that range may be further off."], "values": {"sites": {"Au": {"isomer_shift_mm_per_s": null, "quadrupole_splitting_mm_per_s": -0.61, "Vzz_1e21_V_per_m2": -5.77, "asymmetry": 0, "Vzz_axis": "along c"}}}, "structure": {"cell": {"a": 3.624, "c": 11.254}, "sites": [["Y", "1a", 0, 0, 0], ["Y", "2g", 0, 0, 0.3116], ["Mg", "1d", 0.5, 0.5, 0.5], ["Au", "2h", 0.5, 0.5, 0.1663]], "relaxed_in": "r²SCAN", "starting_structure": "a calculated one from the Alexandria database"}, "ground_state": {"method": "r²SCAN", "program": "dft", "energy_above_hull_meV_per_atom": 74, "magnetic_order": "none"}, "notes_on_the_results": {"notes": ["The parameters are for atoms at rest. Velocities are for the γ ray of 77.3 keV. The splitting has the sign of eQVzz, for the ground level's tabulated quadrupole moment Q of +547 mb (Stone, IAEA, INDC(NDS)-0833, 2021).", "At Au the isomer shift comes out as +6.07 mm/s.", "By Löwdin's projections in the DFT code, Au's d orbitals hold 9.59 electrons, and dxy + dx²−y² − (dxz + dyz)/2 − dz² is 0.00, with z along the axis of Vzz. These counts move charge from anions to cations, so they compare only between sites with like neighbours, and to about 0.03 electron. A positive imbalance makes Vzz more positive, but uneven p orbitals, which aren't counted, often outweigh it.", "The isomer shift is against a source in Pt, from the density at the nucleus by a straight line that is fitted to the measured shifts of 12 sites. It misses those by nearly a fifth of their range, so the shift isn't given as a value."]}, "run_times": {"this_property": ["r²SCAN single point with electric field gradients (6 atoms, 2,560 k-points): 60 s on 4 vCPUs (Intel Xeon).", "r²SCAN single point with electric field gradients on a coarser k-mesh as a check (6 atoms, 1,296 k-points): 30 s on 4 vCPUs (Intel Xeon).", "r²SCAN single point (6 atoms, 588 k-points): 16 s on 4 vCPUs (AMD EPYC).", "Together these used 7.1 vCPU-minutes."]}}